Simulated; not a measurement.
{"formula": "Mg2Ni3Ir", "space_group": "P6_3/mmc", "property": "Mössbauer parameters", "of": {"nucleus": "193Ir"}, "method": {"name": "r²SCAN", "program": "dft", "known_error": "These runs use the DFT code's usual PAW data, as the ground state did."}, "notes": ["The hyperfine field rests on the calculated magnetic order, leaves out its orbital and dipolar parts, which can be as large, and isn't given as a value. It has hardly been tested at this nucleus, and may be several times off.", "Spin–orbit coupling is left out, which can move the gradients at and beside Ir. In our tests it moved some heavy elements' by next to nothing, and Bi's in Bi₂Se₃ by over half.", "The gradients are those of the magnetic state, whose order, uneven filling of the orbitals or slight distortion can give a site a gradient or an asymmetry that the structure's symmetry forbids."], "caution": "The crystal's structure or ground state is in some doubt; see the notes after the results.", "values": {"sites": {"Ir": {"isomer_shift_mm_per_s": 1.28, "quadrupole_splitting_mm_per_s": -1.58, "Vzz_1e21_V_per_m2": -10.2, "asymmetry": 0, "Vzz_axis": "along c", "contact_hyperfine_field_T": null}}}, "structure": {"cell": {"a": 4.794, "c": 8.163}, "sites": [["Mg", "4f", "1/3", "2/3", 0.0634], ["Ni", "6h", 0.8292, 0.6584, 0.25], ["Ir", "2a", 0, 0, 0]], "relaxed_in": "r²SCAN", "starting_structure": "a guess, made by putting other elements into another crystal's structure, and relaxing or resizing it with learned potentials"}, "ground_state": {"method": "r²SCAN", "program": "dft", "energy_above_hull_meV_per_atom": 0, "magnetic_order": "ferromagnetic"}, "notes_on_the_results": {"notes": ["The parameters are for atoms at rest. Velocities are for the γ ray of 73 keV. The splitting has the sign of eQVzz, for the ground level's tabulated quadrupole moment Q of +751 mb (Stone, IAEA, INDC(NDS)-0833, 2021).", "At Ir the calculation gives a contact hyperfine field of −19.9 T, counted as positive along the crystal's net spin moment.", "By Löwdin's projections in the DFT code, Ir's d orbitals hold 8.40 electrons, and dxy + dx²−y² − (dxz + dyz)/2 − dz² is +0.28, with z along the axis of Vzz. These counts move charge from anions to cations, so they compare only between sites with like neighbours, and to about 0.03 electron. A positive imbalance makes Vzz more positive, but uneven p orbitals, which aren't counted, often outweigh it.", "The isomer shift is against Ir metal, from the density at the nucleus by a straight line that is fitted to the measured shifts of 7 sites. So few sites make the known error itself unsure, and five of them are complex ions, which we calculated in salts of our own choice.", "The remaining notes are on the crystal's structure and ground state.", "Learned potentials relaxed some other structures of this formula and put them higher, and DFT didn't calculate them, so one may still be lower.", "DFT often gives a metal weak moments that the real one lacks, so this one's may not be real."]}, "run_times": {"this_property": ["r²SCAN single point with electric field gradients (12 atoms, 1,352 k-points, spin-polarised): 2.6 min on 4 vCPUs (Intel Xeon).", "r²SCAN single point with electric field gradients on a coarser k-mesh as a check (12 atoms, 726 k-points, spin-polarised): 2.1 min on 4 vCPUs (Intel Xeon).", "r²SCAN single point (12 atoms, 726 k-points, spin-polarised): 23 s on 16 vCPUs (AMD EPYC).", "Together these used 25 vCPU-minutes."]}}